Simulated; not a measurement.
{"formula": "CaLa2F8", "space_group": "C2/m", "property": "elastic stiffness", "method": {"name": "r²SCAN, from the stresses under strains of about 1% with the atoms relaxed, at 0 K", "program": "dft", "known_error": "In our tests of r²SCAN on semiconductors and insulators without moments, the bulk modulus was typically 6% from the measured one (167 crystals), and the shear modulus 4%, mostly too high (57)."}, "notes": ["The constants are the independent ones, in Voigt's notation, with x along a and y in the plane of a and b.", "The first three moduli are a polycrystal's, as Hill's means of Reuss's and Voigt's bounds, and they give the sound speeds and the Debye temperature. The hydrostatic bulk modulus is a single crystal's, in the limit of zero pressure. The minimum conductivity is Cahill's estimate of what vibrations alone would carry in the same solid fully disordered, at high temperature, and isn't the crystal's.", "An elastically stable crystal can still have unstable vibrations.", "The remaining notes are on the crystal's structure and ground state.", "The gap of a halide in r²SCAN is typically 25 to 35% too narrow, by our tests."], "structure": {"cell": {"a": 14.123, "b": 4.007, "c": 5.624, "beta": 111.75}, "sites": [["Ca", "2a", 0, 0, 0], ["La", "4i", 0.3327, 0, 0.3287], ["F", "4i", 0.0959, 0, 0.4321], ["F", "4i", 0.1662, 0, 0.9574], ["F", "4i", 0.2879, 0, 0.6953], ["F", "4i", 0.4791, 0, 0.2151]], "relaxed_in": "r²SCAN", "starting_structure": "a calculated one from the Alexandria database"}, "values": {"bulk_modulus_GPa": 87.9, "shear_modulus_GPa": 40.1, "young_modulus_GPa": 104, "poisson_ratio": 0.3, "elastically_stable": true, "elastic_constants_GPa": {"C11": 121, "C12": 67.9, "C13": 43.9, "C22": 200, "C23": 94.9, "C33": 126, "C44": 59.7, "C55": 38.9, "C66": 39.4, "C15": -25.0, "C25": 7.2, "C35": 5.2, "C46": 4.4}, "density_g_per_cm3": 5.28, "hydrostatic_bulk_modulus_GPa": 80.3, "bulk_modulus_bounds_GPa": [80.3, 95.5], "shear_modulus_bounds_GPa": [36.7, 43.6], "universal_anisotropy_index": 1.1, "bulk_over_shear_modulus": 2.19, "young_moduli_along_x_y_z_GPa": [76.2, 112, 78.3], "linear_compressibilities_along_x_y_z_per_TPa": [7.21, -0.15, 5.39], "longitudinal_sound_speed_km_per_s": 5.17, "transverse_sound_speed_km_per_s": 2.76, "mean_sound_speed_km_per_s": 3.08, "debye_temperature_K": 386, "minimum_lattice_thermal_conductivity_W_per_m_K": 1.1}, "ground_state": {"method": "r²SCAN", "program": "dft", "energy_above_hull_meV_per_atom": 32, "magnetic_order": "none"}, "run_times": {"this_property": ["r²SCAN relaxation in a fixed cell for the elastic constants, 9 runs (11 atoms, 135 k-points): from 7 s to 16 s (both of those: 4 steps) on 16 vCPUs (AMD EPYC), summing to 1.7 min."]}}